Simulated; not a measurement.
{"formula": "Sr7H12Br2", "space_group": "P-6", "property": "Raman spectrum", "method": {"name": "harmonic modes at Γ, from force constants, Born charges and Raman tensors by perturbation theory in r²SCAN, with Placzek's formula for a powder's areas at 532 nm and 300 K, off resonance", "program": "The DFT code, with our own scripts for the modes, their symmetries and their areas", "known_error": "In our tests on 40 insulators, half of 110 measured Raman lines were met within 1.4%, and nine in ten within 7%; the line of largest area was the one that is measured strongest in 8 of 10 crystals (whose spectra we took from memory), and no efficiency was set against a measured one."}, "notes": ["Strongest means of largest area. Widths aren't calculated, and a narrow line may stand taller.", "Only a few kinds of bond are examined in naming a mode's motion, so it may also stretch others.", "Polar modes are given at their transverse frequencies, with only the Raman area that is scattered within about 15 cm⁻¹ of those. Their longitudinal and oblique waves scatter at other frequencies, and are left out of the lines, the total and the shares.", "The remaining notes are on the crystal's structure and ground state.", "The gap in r²SCAN is typically 20 to 30% too narrow, by our tests."], "values": {"lines_allowed_by_symmetry": 32, "strongest_line_cm-1": 660, "strongest_line_percent_of_area": 24, "strongest_line_efficiency_1e-9_per_cm_per_sr": 48, "total_efficiency_1e-9_per_cm_per_sr": 200, "lines": [{"frequency_cm-1": 83, "symmetry": "E′", "area_percent_of_strongest": "<1", "kinetic_energy_and_motion": "Sr 55%, Br 45%"}, {"frequency_cm-1": 83, "symmetry": "A′", "area_percent_of_strongest": "<1", "kinetic_energy_and_motion": "Sr 99%"}, {"frequency_cm-1": 88, "symmetry": "E″", "area_percent_of_strongest": "<1", "kinetic_energy_and_motion": "Sr 99%"}, {"frequency_cm-1": 92, "symmetry": "E′", "area_percent_of_strongest": "<1", "kinetic_energy_and_motion": "Sr 58%, Br 42%"}, {"frequency_cm-1": 99, "symmetry": "A′", "area_percent_of_strongest": 2, "kinetic_energy_and_motion": "Sr 100%"}, {"frequency_cm-1": 103, "symmetry": "E″", "area_percent_of_strongest": 1, "kinetic_energy_and_motion": "Sr 99%"}, {"frequency_cm-1": 110, "symmetry": "E′", "area_percent_of_strongest": 2, "kinetic_energy_and_motion": "Br 59%, Sr 41%"}, {"frequency_cm-1": 123, "symmetry": "E′", "area_percent_of_strongest": 2, "kinetic_energy_and_motion": "Sr 84%, Br 16%"}, {"frequency_cm-1": 144, "symmetry": "A′", "area_percent_of_strongest": "<1", "kinetic_energy_and_motion": "Sr 99%"}, {"frequency_cm-1": 147, "symmetry": "E′", "area_percent_of_strongest": 3, "kinetic_energy_and_motion": "Sr 89%"}, {"frequency_cm-1": 155, "symmetry": "A′", "area_percent_of_strongest": "<1", "kinetic_energy_and_motion": "Sr 99%"}, {"frequency_cm-1": 157, "symmetry": "E′", "area_percent_of_strongest": 2, "kinetic_energy_and_motion": "Sr 93%"}, {"frequency_cm-1": 535, "symmetry": "E′", "area_percent_of_strongest": 9, "kinetic_energy_and_motion": "H 99%; stretches Sr–H"}, {"frequency_cm-1": 577, "symmetry": "E″", "area_percent_of_strongest": 9, "kinetic_energy_and_motion": "H 100%; stretches Sr–H"}, {"frequency_cm-1": 660, "symmetry": "A′", "area_percent_of_strongest": 100, "kinetic_energy_and_motion": "H 99%; stretches Sr–H"}, {"frequency_cm-1": 673, "symmetry": "A′", "area_percent_of_strongest": 11, "kinetic_energy_and_motion": "H 99%; stretches Sr–H"}, {"frequency_cm-1": 696, "symmetry": "E′", "area_percent_of_strongest": 3, "kinetic_energy_and_motion": "H 99%; stretches Sr–H"}, {"frequency_cm-1": 742, "symmetry": "A′", "area_percent_of_strongest": 13, "kinetic_energy_and_motion": "H 100%; stretches Sr–H"}, {"frequency_cm-1": 755, "symmetry": "E″", "area_percent_of_strongest": 16, "kinetic_energy_and_motion": "H 100%; stretches Sr–H"}, {"frequency_cm-1": 768, "symmetry": "E′", "area_percent_of_strongest": 14, "kinetic_energy_and_motion": "H 99%; stretches Sr–H"}, {"frequency_cm-1": 790, "symmetry": "A′", "area_percent_of_strongest": 17, "kinetic_energy_and_motion": "H 100%; stretches Sr–H"}, {"frequency_cm-1": 815, "symmetry": "E′", "area_percent_of_strongest": 22, "kinetic_energy_and_motion": "H 100%; stretches Sr–H"}, {"frequency_cm-1": 839, "symmetry": "E″", "area_percent_of_strongest": 3, "kinetic_energy_and_motion": "H 100%; stretches Sr–H"}, {"frequency_cm-1": 846, "symmetry": "A′", "area_percent_of_strongest": 18, "kinetic_energy_and_motion": "H 100%; stretches Sr–H"}, {"frequency_cm-1": 848, "symmetry": "E′", "area_percent_of_strongest": 40, "kinetic_energy_and_motion": "H 100%; stretches Sr–H"}, {"frequency_cm-1": 904, "symmetry": "A′", "area_percent_of_strongest": 21, "kinetic_energy_and_motion": "H 100%; stretches Sr–H"}, {"frequency_cm-1": 909, "symmetry": "E″", "area_percent_of_strongest": 49, "kinetic_energy_and_motion": "H 100%; stretches Sr–H"}, {"frequency_cm-1": 914, "symmetry": "E′", "area_percent_of_strongest": 7, "kinetic_energy_and_motion": "H 100%; stretches Sr–H"}, {"frequency_cm-1": 949, "symmetry": "E′", "area_percent_of_strongest": 24, "kinetic_energy_and_motion": "H 99%; stretches Sr–H"}, {"frequency_cm-1": 1008, "symmetry": "A′", "area_percent_of_strongest": "<1", "kinetic_energy_and_motion": "H 100%; stretches Sr–H"}, {"frequency_cm-1": 1024, "symmetry": "E′", "area_percent_of_strongest": 9, "kinetic_energy_and_motion": "H 100%; stretches Sr–H"}, {"frequency_cm-1": 1068, "symmetry": "A′", "area_percent_of_strongest": 18, "kinetic_energy_and_motion": "H 100%; stretches Sr–H"}], "optical_modes_by_where_symmetry_allows_them": {"Raman": "12A′ + 6E″", "infrared": "8A″", "Raman and infrared": "14E′"}, "mean_electronic_permittivity": 3.77}, "structure": {"cell": {"a": 10.047, "c": 4.003}, "sites": [["Sr", "1a", 0, 0, 0], ["Sr", "3j", 0.4079, 0.1001, 0], ["Sr", "3k", 0.1098, 0.7169, 0.5], ["H", "3j", 0.121, 0.2746, 0], ["H", "3j", 0.4236, 0.3622, 0], ["H", "3k", 0.0501, 0.4396, 0.5], ["H", "3k", 0.2135, 0.1088, 0.5], ["Br", "1c", "1/3", "2/3", 0], ["Br", "1f", "2/3", "1/3", 0.5]], "relaxed_in": "r²SCAN", "starting_structure": "a calculated one from the Materials Project"}, "ground_state": {"method": "r²SCAN", "program": "dft", "energy_above_hull_meV_per_atom": 0, "magnetic_order": "none"}, "notes_on_the_results": {"notes": ["In the vibration at 660 cm⁻¹, with the largest move of an atom taken as 0.1 Å, the first-order changes of length include −0.05 to +0.09 Å for Sr–H (2.40 to 2.83 Å long, and changing most at 2.58).", "For the three strongest lines, the sites with at least 15% of the kinetic energy are: H4 (69%) and H3 (17%) in the A′ line at 660 cm⁻¹; H3 (76%) and H1 (19%) in the E″ line at 909 cm⁻¹; H2 (58%) and H3 (27%) in the E′ line at 848 cm⁻¹. An element's sites are numbered in the structure's order.", "A separate calculation of its harmonic spectrum, by frozen waves, found no imaginary mode at its own wavevectors."]}, "run_times": {"this_property": ["r²SCAN DFPT Γ-point phonons, permittivity and Born charges with their ground state (21 atoms, 54 k-points, further k-points of its own for the field's response): 44 s on 16 vCPUs (AMD EPYC).", "r²SCAN DFPT Raman tensors and χ⁽²⁾ with their ground state (21 atoms, 16 k-points, 72-point k-mesh for the density and further k-points of its own for the field's response): 52 s on 16 vCPUs (AMD EPYC).", "Together these used 26 vCPU-minutes."]}}